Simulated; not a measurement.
{"formula": "Y2O3", "space_group": "Ia-3", "property": "a dopant's or impurity's charge states, levels and formation energy", "of": {"defect": "interstitial Ta"}, "series": ["Guests between the atoms in Y2O3 (Ia-3)", "Ta between the atoms in different crystals"], "results": {"r²SCAN": {"method": {"name": "r²SCAN supercell at one k-point, searched from several starting structures in PBEsol, corrected for its size, and set against HSE06's band edges, with the energies of the states that are stable or nearly so from a larger supercell of 160 atoms", "program": "VASP 6.6.1 for the supercells and the alignment of the band edges, and our DFT code for the host's permittivities, gap in HSE06 and competing phases, with our own scripts for the search, the relaxations and the size correction", "known_error": "As it's run here, against 10 measured levels of interstitials (all in Si or Ge), this method was 0.08 eV off on average, or 7% of the gap (18% at worst), where guessing mid-gap is 27% off. Any that it didn't find in the gap (2) count as at its edge. That passed our mark. As it's run here, against 33 measured levels of 4d and 5d metals on a site (21 in Si or Ge), this method was 0.18 eV off on average, or 14% of the gap (35% at worst), and mostly too high, where guessing mid-gap is 26% off. Any that it didn't find in the gap (5) count as at its edge. That passed our mark. The tests of the method as it's run here weren't blind: the calculation, and our rules for which values count, were refined after results on those cases had been seen, though nothing was fitted to them. Formation energies were checked only for 8 interstitial 3d metals in Si, and were 0.43 eV (16%) from measured ones on average, and mostly too low.", "formation_energies": "They are VASP's, all lowered by 0.15 eV, which is our DFT code's difference from it on single points at a charge of +4, each with its own elements. That is because VASP's PAW files here are lighter."}, "values": {"host_band_gap_in_HSE06_eV": 5.65, "stable_charges": [5, 4, 3, 2, 1, 0, -1], "transition_levels": [{"charges": "+5/+4", "above_valence_band_eV": 2.76, "below_conduction_band_eV": 2.89}, {"charges": "+4/+3", "above_valence_band_eV": 3.08, "below_conduction_band_eV": 2.58}, {"charges": "+3/+2", "above_valence_band_eV": 3.15, "below_conduction_band_eV": 2.5}, {"charges": "+2/+1", "above_valence_band_eV": 4.18, "below_conduction_band_eV": 1.47}, {"charges": "+1/0", "above_valence_band_eV": 4.5, "below_conduction_band_eV": 1.15}, {"charges": "0/-1", "above_valence_band_eV": 5.02, "below_conduction_band_eV": 0.63}], "formation_energy_with_fermi_level_at_valence_band_top_eV": {"+5": -11.3, "+4": -8.53, "+3": -5.46, "+2": -2.31, "+1": 1.88, "0": 6.38, "-1": 11.4}, "formation_energy_with_fermi_level_in_mid_gap_eV": 2.77, "growth_for_these_energies": {"favours_the_defect": "most", "chemical_potentials_from_elements_at_0_K_eV": {"Ta": 0.0}, "in_equilibrium_with": ["elemental Ta"]}, "unpaired_electrons": {"+5": 0, "+4": 1, "+3": 2, "+2": 3, "+1": 2, "0": 1, "-1": 0}, "capture_of_a_carrier": {"charge_before": 5, "captures": "electron", "zero_phonon_line_eV": 2.89, "relaxation_energy_eV": 0.98, "mean_phonon_energy_meV": 55, "huang_rhys_factor": 17.9, "classical_barrier_to_nonradiative_capture_eV": 0.93, "emission_peak_if_radiative_eV": 1.91, "emission_width_at_300_K_eV": 0.62}}, "bader_charges": {"method": "Bader's partition of r²SCAN's density in our DFT code, on VASP's structures and spins, in units of e. They are usually much smaller than formal charges.", "by_the_cell's_charge": {"+5": {"guest": 2.89, "nearest_neighbours": [{"element": "O", "count": 6, "mean_charge": -1.38, "in_the_perfect_crystal": -1.47}]}, "+4": {"guest": 2.54, "nearest_neighbours": [{"element": "O", "count": 6, "mean_charge": -1.41, "in_the_perfect_crystal": -1.47}]}, "+3": {"guest": 2.07, "nearest_neighbours": [{"element": "O", "count": 6, "mean_charge": -1.43, "in_the_perfect_crystal": -1.47}]}, "+2": {"guest": 1.54, "nearest_neighbours": [{"element": "O", "count": 6, "mean_charge": -1.45, "in_the_perfect_crystal": -1.47}]}, "+1": {"guest": 1.22, "nearest_neighbours": [{"element": "O", "count": 6, "mean_charge": -1.45, "in_the_perfect_crystal": -1.47}]}, "0": {"guest": 0.92, "nearest_neighbours": [{"element": "O", "count": 6, "mean_charge": -1.46, "in_the_perfect_crystal": -1.47}]}, "−1": {"guest": 0.5, "nearest_neighbours": [{"element": "Y", "count": 6, "mean_charge": 2.03, "in_the_perfect_crystal": 2.21}, {"element": "O", "count": 6, "mean_charge": -1.46, "in_the_perfect_crystal": -1.47}]}}}, "second_code": {"method": "Our DFT code repeated the stable states in r²SCAN as single points on VASP's structures and spins, with its own PAW files and its own energies of the elements. It then searched each for a lower electronic state, with the spin free and the atoms held. The structures, the band edges, any change in a larger supercell and any hydrogen-like estimate are taken from the first calculation, so those aren't checked.", "levels_above_valence_band": {"(+5/+4)": {"VASP_eV": 2.76, "dft_eV": 2.81, "difference_as_percent_of_the_gap": 0.9}, "(+4/+3)": {"VASP_eV": 3.08, "dft_eV": 3.08, "difference_as_percent_of_the_gap": 0.0}, "(+3/+2)": {"VASP_eV": 3.15, "dft_eV": 3.2, "difference_as_percent_of_the_gap": 0.8}, "(+2/+1)": {"VASP_eV": 4.18, "dft_eV": 4.2, "difference_as_percent_of_the_gap": 0.3}, "(+1/0)": {"VASP_eV": 4.5, "dft_eV": 4.5, "difference_as_percent_of_the_gap": 0.0}, "(0/−1)": {"VASP_eV": 5.02, "dft_eV": 5.01, "difference_as_percent_of_the_gap": -0.2}}, "formation_energy_from_the_elements_in_mid_gap": {"VASP_eV": 2.93, "dft_eV": 2.77, "difference_as_percent": -5.2}, "search_by_charge": {"+5": "It found no state more than 0.05 eV lower.", "+4": "It found no state more than 0.05 eV lower.", "+3": "It found no state more than 0.05 eV lower.", "+2": "It found no state more than 0.05 eV lower.", "+1": "It found no state more than 0.05 eV lower.", "0": "It found no state more than 0.05 eV lower.", "−1": "It found no state more than 0.05 eV lower."}}, "g0w0": {"method": "Our DFT code ran G₀W₀ from r²SCAN, without spin–orbit coupling, on the host's own cell, with a k-mesh of 2×2×2, and on the defect's closed shells, with the supercell's 80 sites and one k-point. A closed shell's quasiparticle gives the level with the atoms held, and our own code corrects that for the cell's size, taking its charge as a point. VASP's energy of the relaxation that follows is added where an electron leaves, and subtracted where one arrives. A level that takes several electrons at once is the mean of its steps. These levels weren't converged in the cell's size or checked against measurements, and a d or f level can depend strongly on the functional from which G₀W₀ starts.", "host's_gap_eV": 6.19, "levels": {"(+5/+4)": {"r²SCAN's_level_as_percent_of_HSE06's_gap": 49, "G₀W₀'s_level_above_its_valence_band_eV": 3.04, "as_percent_of_its_gap": 49, "steps": [{"from_charge": 5, "to_charge": 4, "G₀W₀'s_level_with_the_atoms_held_eV": 3.99, "r²SCAN's_relaxation_energy_eV": 0.98, "change_in_a_larger_supercell_eV": 0.04}]}, "(0/−1)": {"r²SCAN's_level_as_percent_of_HSE06's_gap": 89, "G₀W₀'s_level_above_its_valence_band_eV": 5.36, "as_percent_of_its_gap": 87, "steps": [{"from_charge": -1, "to_charge": 0, "G₀W₀'s_level_with_the_atoms_held_eV": 4.6, "r²SCAN's_relaxation_energy_eV": 0.79, "change_in_a_larger_supercell_eV": -0.03}]}}}}, "HSE06": {"method": {"name": "HSE06 supercell at one k-point, with the atoms relaxed from where r²SCAN left them after a search in PBEsol, and corrected for its size, with r²SCAN's changes of energy in a larger supercell of 160 atoms", "program": "Our DFT code, after the semilocal runs in VASP 6.6.1, with our own scripts for the search, the relaxations and the size correction", "known_error": "As it's run here, against 9 measured levels of interstitials (all in Si or Ge), this method was 0.13 eV off on average, or 12% of the gap (28% at worst), where guessing mid-gap is 26% off. Any that it didn't find in the gap (2) count as at its edge. That missed our pass mark, since it lacked over a fifth of the levels. It gave no value for 1 more. As it's run here, against 33 measured levels of 4d and 5d metals on a site (21 in Si or Ge), this method was 0.12 eV off on average, or 10% of the gap (32% at worst), and mostly too high, where guessing mid-gap is 26% off. Any that it didn't find in the gap (6) count as at its edge. That passed our mark. The tests of the method as it's run here weren't blind: the calculation, and our rules for which values count, were refined after results on those cases had been seen, though nothing was fitted to them."}, "values": {"host_band_gap_eV": 5.65, "stable_charges": [5, 4, 3, 2, 1, 0, -1], "transition_levels": [{"charges": "+5/+4", "above_valence_band_eV": 2.89, "below_conduction_band_eV": 2.77}, {"charges": "+4/+3", "above_valence_band_eV": 2.97, "below_conduction_band_eV": 2.68}, {"charges": "+3/+2", "above_valence_band_eV": 3.24, "below_conduction_band_eV": 2.42}, {"charges": "+2/+1", "above_valence_band_eV": 4.29, "below_conduction_band_eV": 1.36}, {"charges": "+1/0", "above_valence_band_eV": 4.63, "below_conduction_band_eV": 1.03}, {"charges": "0/-1", "above_valence_band_eV": 5.1, "below_conduction_band_eV": 0.56}], "capture_of_a_carrier": {"charge_before": 4, "captures": "hole", "zero_phonon_line_eV": 2.89, "relaxation_energy_eV": 1.12, "mean_phonon_energy_meV": 64, "huang_rhys_factor": 17.6, "emission_peak_if_radiative_eV": 1.76}}, "second_code": {"method": "For a random sample, VASP repeated this study in HSE06 with its own PAW files, from the same structures of r²SCAN's, which it relaxed. It shares the host's gap, the step from the supercell's k-point to the valence-band top, the permittivity and r²SCAN's changes in a larger supercell. It tried only the spins that r²SCAN had, and made no search for a lower state.", "levels_above_valence_band": {"(+5/+4)": {"dft_eV": 2.88, "VASP_eV": 2.82, "difference_as_percent_of_the_gap": -1.1}, "(+4/+3)": {"dft_eV": 2.97, "VASP_eV": 2.92, "difference_as_percent_of_the_gap": -0.9}, "(+3/+2)": {"dft_eV": 3.24, "VASP_eV": 3.2, "difference_as_percent_of_the_gap": -0.7}, "(+2/+1)": {"dft_eV": 4.29, "VASP_eV": 4.26, "difference_as_percent_of_the_gap": -0.5}, "(+1/0)": {"dft_eV": 4.63, "VASP_eV": 4.61, "difference_as_percent_of_the_gap": -0.4}, "(0/−1)": {"dft_eV": 5.1, "VASP_eV": 5.09, "difference_as_percent_of_the_gap": -0.1}}, "formation_energy_from_the_elements_in_mid_gap": {"dft_eV": 2.71, "VASP_eV": 2.87, "difference_as_percent": 5.9}}}, "DD-RSH-CAM": {"method": {"name": "DD-RSH-CAM supercell at one k-point, with the atoms relaxed from where r²SCAN left them after a search in PBEsol, and corrected for its size, with r²SCAN's changes of energy in a larger supercell of 160 atoms", "program": "Our DFT code, after the semilocal runs in VASP 6.6.1, with our own scripts for the search, the relaxations and the size correction", "known_error": "As it's run here, against 9 measured levels of interstitials (all in Si or Ge), this method was 0.23 eV off on average, or 20% of the gap (54% at worst), and mostly too high, where guessing mid-gap is 26% off. Any that it didn't find in the gap (2) count as at its edge. That missed our pass mark, since it lacked over a fifth of the levels. It gave no value for 1 more. As it's run here, against 31 measured levels of 4d and 5d metals on a site (21 in Si or Ge), this method was 0.17 eV off on average, or 13% of the gap (32% at worst), and mostly too high, where guessing mid-gap is 25% off. Any that it didn't find in the gap (6) count as at its edge. That passed our mark. It gave no value for 2 more. The tests of the method as it's run here weren't blind: the calculation, and our rules for which values count, were refined after results on those cases had been seen, though nothing was fitted to them."}, "values": {"host_band_gap_eV": 7.08, "stable_charges": [5, 3, 2, 1, 0, -1], "further_charges_may_be_stable": true, "transition_levels": [{"charges": "+5/+3", "above_valence_band_eV": 3.93, "below_conduction_band_eV": 3.15}, {"charges": "+3/+2", "above_valence_band_eV": 4.28, "below_conduction_band_eV": 2.81}, {"charges": "+2/+1", "above_valence_band_eV": 5.5, "below_conduction_band_eV": 1.58}, {"charges": "+1/0", "above_valence_band_eV": 5.84, "below_conduction_band_eV": 1.24}, {"charges": "0/-1", "above_valence_band_eV": 6.23, "below_conduction_band_eV": 0.85}]}, "second_code": {"method": "For a random sample, VASP repeated this study in DD-RSH-CAM with its own PAW files, from the same structures of r²SCAN's, which it relaxed. It shares the host's gap, the step from the supercell's k-point to the valence-band top, the permittivity and r²SCAN's changes in a larger supercell. It tried only the spins that r²SCAN had, and made no search for a lower state.", "levels_above_valence_band": {"(+3/+2)": {"dft_eV": 4.28, "VASP_eV": 4.17, "difference_as_percent_of_the_gap": -1.5}, "(+2/+1)": {"dft_eV": 5.5, "VASP_eV": 5.47, "difference_as_percent_of_the_gap": -0.5}, "(+1/0)": {"dft_eV": 5.84, "VASP_eV": 5.81, "difference_as_percent_of_the_gap": -0.4}, "(0/−1)": {"dft_eV": 6.23, "VASP_eV": 6.19, "difference_as_percent_of_the_gap": -0.5}}, "differences": "The charges that come out stable in the supercell, before any doubt of them, are +5, +3, +2, +1, 0, −1 in our DFT code, but +5, +4, +3, +2, +1, 0, −1 in VASP."}}}, "formation_energy_from_the_elements_in_mid_gap": {"about": "The guest comes from its element at 0 K, and any atom that it replaces returns to its own, so no compound limits their chemical potentials. The Fermi level is in the middle of HSE06's gap, and each method has its own lowest charge there. The elements have r²SCAN's structures and magnetic orders in each method, but for weak moments and moves worth under 0.05 eV, and any change that r²SCAN found in a larger supercell is added in each. Unless it's noted otherwise, the r²SCAN and rev-vdW-DF2 values are VASP's, shifted by our DFT code's difference from it on single points in r²SCAN. The HSE06 value comes from the same code and supercells as its levels, with no dispersion forces. The rev-vdW-DF2 value comes from single points in VASP on r²SCAN's structures and spins, at each charge within 0.5 eV of the lowest in r²SCAN. HSE06's and rev-vdW-DF2's formation energies haven't been checked against measurements. The charge in mid-gap is +4 in r²SCAN, +5 in HSE06, +4 in rev-vdW-DF2. HSE06's value rests on elemental Ta, and a hybrid is poorly suited to a metal with partly filled d bands.", "r²SCAN": {"program": "VASP, shifted towards our DFT code", "charge": 4, "energy_eV": 2.77}, "HSE06": {"program": "our DFT code", "charge": 5, "energy_eV": 2.71, "by_charge_with_fermi_level_at_valence_band_top_eV": {"+5": -11.42, "+4": -8.54, "+3": -5.57, "+2": -2.33, "+1": 1.96, "0": 6.59, "−1": 11.68}}, "rev-vdW-DF2": {"program": "VASP, shifted towards our DFT code", "charge": 4, "energy_eV": 3.18}, "agreement": {"on_the_sign": "they agree", "spread_eV": 0.47, "spread_as_percent_of_the_mean_size": 16}}, "explaining_quantities": {"about": "These are for the first supercell, and the charges that came out stable, except those whose energy is only an estimate. Each functional relaxes from the last one's structure, and stops once it's predicted to gain under 8 meV more (16 in r²SCAN, after its first step), so distances may be a few hundredths of an Å off its own minimum, or still the last one's. One k-point can split bonds that should be equal, by as much as 6% for a soft centre in a narrow gap, and so a splitting of that size doesn't show a real distortion. A guest's move off its site may be false too. Orbitals are Kohn–Sham ones at the supercell's one k-point, which misses the band edges, and count from that functional's own valence-band top with no correction for the cell's charge, so they aren't transition levels. The nearest atoms needn't all be bonded.", "host_band_edges_on_r²SCAN's_structure_with_the_mean_potentials_aligned": {"r²SCAN": {"valence_band_top_eV": 0.0, "conduction_band_bottom_eV": 4.67}, "HSE06": {"valence_band_top_eV": -0.74, "conduction_band_bottom_eV": 4.92}}, "host_static_permittivity_in_r²SCAN_principal_values": [12.8, 12.8, 12.8], "r²SCAN": {"moments_and_shares": "within VASP's atomic spheres", "by_charge": {"+5": {"nearest_atoms_Å": {"O": [1.98, 1.99, 1.99, 2.05, 2.05, 2.05]}, "largest_move_of_a_host_atom_Å": 0.75, "the_cell's_moment_μB": 0, "highest_filled_orbital": {"eV": -0.18, "percent_on_the_guest": 0}, "lowest_empty_orbital": {"eV": 3.5, "percent_on_the_guest": 52}}, "+4": {"nearest_atoms_Å": {"O": [2.04, 2.04, 2.04, 2.13, 2.13, 2.14]}, "largest_move_of_a_host_atom_Å": 0.7, "the_cell's_moment_μB": 1, "moment_on_the_guest_μB": 0.51, "highest_filled_orbital": {"eV": 2.58, "percent_on_the_guest": 52}, "lowest_empty_orbital": {"eV": 3.68, "percent_on_the_guest": 56}}, "+3": {"nearest_atoms_Å": {"O": [2.12, 2.12, 2.14, 2.14, 2.14, 2.14]}, "largest_move_of_a_host_atom_Å": 0.28, "the_cell's_moment_μB": 2, "moment_on_the_guest_μB": 1.1, "highest_filled_orbital": {"eV": 2.48, "percent_on_the_guest": 57}, "lowest_empty_orbital": {"eV": 3.58, "percent_on_the_guest": 69}}, "+2": {"nearest_atoms_Å": {"O": [2.21, 2.21, 2.21, 2.21, 2.21, 2.21]}, "largest_move_of_a_host_atom_Å": 0.21, "the_cell's_moment_μB": 3, "moment_on_the_guest_μB": 1.63, "highest_filled_orbital": {"eV": 2.59, "percent_on_the_guest": 64}, "lowest_empty_orbital": {"eV": 4.02, "percent_on_the_guest": 46}}, "+1": {"nearest_atoms_Å": {"O": [2.25, 2.25, 2.25, 2.25, 2.25, 2.25]}, "largest_move_of_a_host_atom_Å": 0.2, "the_cell's_moment_μB": 2, "moment_on_the_guest_μB": 1.04, "highest_filled_orbital": {"eV": 3.59, "percent_on_the_guest": 50}, "lowest_empty_orbital": {"eV": 4.02, "percent_on_the_guest": 46}}, "0": {"nearest_atoms_Å": {"O": [2.28, 2.28, 2.28, 2.28, 2.28, 2.28], "Y": [2.81, 2.81, 2.81, 2.81, 2.81, 2.81]}, "largest_move_of_a_host_atom_Å": 0.14, "the_cell's_moment_μB": 1, "moment_on_the_guest_μB": 0.43, "highest_filled_orbital": {"eV": 3.67, "percent_on_the_guest": 50}, "lowest_empty_orbital": {"eV": 4.54, "percent_on_the_guest": 40}}, "-1": {"nearest_atoms_Å": {"O": [2.32, 2.32, 2.32, 2.32, 2.32, 2.32], "Y": [2.76, 2.77, 2.77, 2.78, 2.78, 2.79]}, "largest_move_of_a_host_atom_Å": 0.12, "the_cell's_moment_μB": 0, "highest_filled_orbital": {"eV": 3.76, "percent_on_the_guest": 44}, "lowest_empty_orbital": {"eV": 4.94, "percent_on_the_guest": 1}}}}, "HSE06": {"moments_and_shares": "Hirshfeld's and Voronoi's, in our DFT code", "by_charge": {"+5": {"nearest_atoms_Å": {"O": [1.97, 1.98, 1.98, 2.04, 2.04, 2.04]}, "largest_move_of_a_host_atom_Å": 0.74, "the_cell's_moment_μB": 0, "highest_filled_orbital": {"eV": -0.2, "percent_on_the_guest": 0}, "lowest_empty_orbital": {"eV": 4.7, "percent_on_the_guest": 33}}, "+4": {"nearest_atoms_Å": {"O": [2.03, 2.03, 2.03, 2.12, 2.12, 2.13]}, "largest_move_of_a_host_atom_Å": 0.68, "the_cell's_moment_μB": 1, "moment_on_the_guest_μB": 0.54, "highest_filled_orbital": {"eV": 3.09, "percent_on_the_guest": 44}, "lowest_empty_orbital": {"eV": 4.91, "percent_on_the_guest": 37}}, "+3": {"nearest_atoms_Å": {"O": [2.12, 2.12, 2.13, 2.13, 2.13, 2.13]}, "largest_move_of_a_host_atom_Å": 0.28, "the_cell's_moment_μB": 2, "moment_on_the_guest_μB": 1.13, "highest_filled_orbital": {"eV": 2.95, "percent_on_the_guest": 47}, "lowest_empty_orbital": {"eV": 4.83, "percent_on_the_guest": 51}}, "+2": {"nearest_atoms_Å": {"O": [2.21, 2.21, 2.21, 2.21, 2.21, 2.21]}, "largest_move_of_a_host_atom_Å": 0.21, "the_cell's_moment_μB": 3, "moment_on_the_guest_μB": 1.77, "highest_filled_orbital": {"eV": 3.07, "percent_on_the_guest": 55}, "lowest_empty_orbital": {"eV": 5.22, "percent_on_the_guest": 34}}, "+1": {"nearest_atoms_Å": {"O": [2.24, 2.24, 2.25, 2.25, 2.25, 2.25]}, "largest_move_of_a_host_atom_Å": 0.2, "the_cell's_moment_μB": 2, "moment_on_the_guest_μB": 1.16, "highest_filled_orbital": {"eV": 4.1, "percent_on_the_guest": 45}, "lowest_empty_orbital": {"eV": 5.23, "percent_on_the_guest": 36}}, "0": {"nearest_atoms_Å": {"O": [2.28, 2.28, 2.28, 2.28, 2.28, 2.28], "Y": [2.8, 2.81, 2.81, 2.81, 2.81, 2.81]}, "largest_move_of_a_host_atom_Å": 0.14, "the_cell's_moment_μB": 1, "moment_on_the_guest_μB": 0.54, "highest_filled_orbital": {"eV": 4.18, "percent_on_the_guest": 45}, "lowest_empty_orbital": {"eV": 5.64, "percent_on_the_guest": 31}}, "-1": {"nearest_atoms_Å": {"O": [2.32, 2.32, 2.32, 2.32, 2.32, 2.32], "Y": [2.77, 2.77, 2.77, 2.77, 2.78, 2.78]}, "largest_move_of_a_host_atom_Å": 0.11, "the_cell's_moment_μB": 0, "highest_filled_orbital": {"eV": 4.37, "percent_on_the_guest": 39}, "lowest_empty_orbital": {"eV": 5.94, "percent_on_the_guest": 1}}}}, "DD-RSH-CAM": {"moments_and_shares": "Hirshfeld's and Voronoi's, in our DFT code", "by_charge": {"+5": {"nearest_atoms_Å": {"O": [1.97, 1.97, 1.97, 2.03, 2.03, 2.03]}, "largest_move_of_a_host_atom_Å": 0.72, "the_cell's_moment_μB": 0, "highest_filled_orbital": {"eV": -0.2, "percent_on_the_guest": 0}, "lowest_empty_orbital": {"eV": 6.36, "percent_on_the_guest": 29}}, "+3": {"nearest_atoms_Å": {"O": [2.11, 2.11, 2.12, 2.12, 2.13, 2.13]}, "largest_move_of_a_host_atom_Å": 0.29, "the_cell's_moment_μB": 2, "moment_on_the_guest_μB": 1.19, "highest_filled_orbital": {"eV": 3.32, "percent_on_the_guest": 49}, "lowest_empty_orbital": {"eV": 6.51, "percent_on_the_guest": 49}}, "+2": {"nearest_atoms_Å": {"O": [2.2, 2.2, 2.2, 2.2, 2.2, 2.2]}, "largest_move_of_a_host_atom_Å": 0.2, "the_cell's_moment_μB": 3, "moment_on_the_guest_μB": 1.84, "highest_filled_orbital": {"eV": 3.44, "percent_on_the_guest": 57}, "lowest_empty_orbital": {"eV": 6.92, "percent_on_the_guest": 31}}, "+1": {"nearest_atoms_Å": {"O": [2.24, 2.24, 2.25, 2.25, 2.26, 2.25]}, "largest_move_of_a_host_atom_Å": 0.18, "the_cell's_moment_μB": 2, "moment_on_the_guest_μB": 1.21, "highest_filled_orbital": {"eV": 4.72, "percent_on_the_guest": 47}, "lowest_empty_orbital": {"eV": 6.94, "percent_on_the_guest": 33}}, "0": {"nearest_atoms_Å": {"O": [2.29, 2.29, 2.28, 2.29, 2.29, 2.29], "Y": [2.8, 2.8, 2.8, 2.8, 2.8, 2.8]}, "largest_move_of_a_host_atom_Å": 0.13, "the_cell's_moment_μB": 1, "moment_on_the_guest_μB": 0.54, "highest_filled_orbital": {"eV": 4.82, "percent_on_the_guest": 47}, "lowest_empty_orbital": {"eV": 7.23, "percent_on_the_guest": 26}}, "-1": {"nearest_atoms_Å": {"O": [2.32, 2.32, 2.32, 2.32, 2.32, 2.32], "Y": [2.76, 2.76, 2.76, 2.77, 2.77, 2.77]}, "largest_move_of_a_host_atom_Å": 0.11, "the_cell's_moment_μB": 0, "highest_filled_orbital": {"eV": 5.0, "percent_on_the_guest": 40}, "lowest_empty_orbital": {"eV": 7.4, "percent_on_the_guest": 1}}}}}, "structure": {"host": {"relaxed_in": "r²SCAN", "relaxed_by": "our DFT code", "cell": {"a": 10.609}, "sites": [["Y", "8a", 0, 0, 0], ["Y", "24d", 0.2826, 0, 0.25], ["O", "48e", 0.0983, 0.1408, 0.6299]], "starting_structure": "a measured one from the Crystallography Open Database"}, "defect_in_r²SCAN": {"supercell_vectors_Å": [[0.0, 0.0, -10.609], [0.0, 10.609, 0.0], [10.609, 0.0, 0.0]], "the_16_nearest_atoms_from_the_guest_by_charge_Å": {"+5": [["O", 0.06, -0.04, -1.98], ["O", -1.99, -0.06, 0.05], ["O", 0.04, 1.99, 0.06], ["O", 2.04, -0.12, -0.13], ["O", -0.13, -2.04, 0.12], ["O", 0.12, 0.13, 2.05], ["Y", 1.94, 1.46, 1.6], ["Y", 1.61, -1.94, -1.46], ["Y", -1.46, -1.61, 1.95], ["Y", -1.68, 1.69, -1.7], ["O", -2.81, 2.73, -0.18], ["O", -2.72, 0.18, -2.82], ["O", -0.16, 2.82, -2.73], ["O", 3.0, -0.16, 2.66], ["O", 0.16, -2.66, 3.0], ["O", 2.66, -3.0, 0.16]], "+4": [["O", 2.03, -0.18, -0.14], ["O", -0.18, -0.14, 2.03], ["O", -0.14, 2.03, -0.18], ["O", -0.13, 0.12, -2.12], ["O", -2.13, -0.13, 0.12], ["O", 0.13, -2.13, -0.13], ["Y", 1.6, 1.61, 1.6], ["Y", -1.98, 1.39, -1.63], ["Y", 1.39, -1.64, -1.98], ["Y", -1.64, -1.98, 1.39], ["O", 2.66, 0.11, 2.77], ["O", 2.77, 2.66, 0.1], ["O", 0.1, 2.77, 2.66], ["Y", 3.53, 1.23, -1.48], ["Y", 1.23, -1.48, 3.53], ["Y", -1.48, 3.53, 1.23]], "+3": [["O", 0.94, 1.25, -1.44], ["O", -0.94, -1.25, 1.44], ["O", -1.44, -0.97, -1.25], ["O", 1.44, 0.97, 1.25], ["O", -1.25, 1.44, 0.97], ["O", 1.25, -1.44, -0.97], ["Y", -2.9, -0.02, 0.3], ["Y", -0.3, -2.9, -0.03], ["Y", 0.3, 2.9, 0.03], ["Y", 2.9, 0.02, -0.3], ["Y", -0.02, 0.31, 2.9], ["Y", 0.02, -0.31, -2.9], ["O", -1.3, 3.75, -1.16], ["O", -3.75, 1.16, -1.3], ["O", 3.75, -1.16, 1.3], ["O", 1.3, -3.75, 1.16]], "+2": [["O", 1.46, 1.1, 1.24], ["O", -1.1, -1.24, 1.46], ["O", -1.46, -1.1, -1.24], ["O", -1.24, 1.46, 1.1], ["O", 1.24, -1.46, -1.1], ["O", 1.1, 1.24, -1.46], ["Y", -0.32, -2.86, -0.02], ["Y", 0.32, 2.86, 0.02], ["Y", 0.02, -0.32, -2.86], ["Y", -2.86, -0.02, 0.32], ["Y", -0.02, 0.32, 2.86], ["Y", 2.86, 0.02, -0.32], ["O", -1.3, 3.73, -1.16], ["O", -3.74, 1.16, -1.3], ["O", 1.3, -3.74, 1.16], ["O", 3.74, -1.16, 1.3]], "+1": [["O", -1.5, -1.12, -1.25], ["O", 1.49, 1.12, 1.25], ["O", 1.26, -1.48, -1.13], ["O", -1.26, 1.48, 1.13], ["O", 1.14, 1.25, -1.49], ["O", -1.14, -1.25, 1.49], ["Y", -0.32, -2.8, -0.01], ["Y", 0.32, 2.81, 0.01], ["Y", 0.03, -0.32, -2.81], ["Y", -0.03, 0.32, 2.82], ["Y", 2.85, 0.02, -0.33], ["Y", -2.85, -0.02, 0.33], ["O", -1.16, 1.3, -3.73], ["O", 1.16, -1.3, 3.73], ["O", -3.74, 1.16, -1.29], ["O", -1.3, 3.73, -1.17]], "0": [["O", 1.15, 1.26, -1.51], ["O", -1.51, -1.15, -1.26], ["O", -1.26, 1.51, 1.15], ["O", 1.26, -1.51, -1.15], ["O", -1.15, -1.26, 1.51], ["O", 1.51, 1.15, 1.26], ["Y", 0.01, -0.32, -2.79], ["Y", -0.32, -2.79, -0.01], ["Y", 0.32, 2.79, 0.02], ["Y", 2.79, 0.01, -0.32], ["Y", -0.01, 0.32, 2.79], ["Y", -2.79, -0.01, 0.32], ["O", -3.73, 1.17, -1.3], ["O", -1.3, 3.73, -1.17], ["O", 1.3, -3.73, 1.17], ["O", -1.17, 1.3, -3.73]], "-1": [["O", -1.53, -1.21, -1.24], ["O", 1.25, -1.53, -1.2], ["O", 1.22, 1.25, -1.52], ["O", -1.24, 1.53, 1.22], ["O", -1.21, -1.25, 1.54], ["O", 1.53, 1.21, 1.25], ["Y", -0.01, -0.3, -2.74], ["Y", -0.3, -2.75, 0.02], ["Y", -2.75, 0.02, 0.32], ["Y", 2.76, -0.01, -0.3], ["Y", 0.31, 2.76, -0.01], ["Y", 0.02, 0.31, 2.77], ["O", -1.17, 1.3, -3.75], ["O", -3.76, 1.17, -1.29], ["O", -1.3, 3.76, -1.16], ["O", 1.3, -3.76, 1.18]]}}}, "notes": {"on all the methods": ["Charges from +5 to −1 were calculated, in a supercell of 80 atoms whose images lie 10.6 Å apart. There, at one mean-value k-point, away from Γ, VASP relaxed 116 defect structures with PBEsol, and then, with r²SCAN, the best at each charge that the defect held. A relaxation stops, often at its first step in the second functional, once it is predicted to gain under 4 meV more in the first or 8 meV in the second (16 after its first step), and that gain is counted. One that runs out of steps may have up to 50 meV left. The size correction (after Kumagai and Oba) uses a static permittivity of 12.8. Of the structures in PBEsol, 84 began from random places, at charges of +5, +4, +3, +2, +1, 0 and −1. Where PBEsol left other forms near the best there, the lowest few were relaxed in r²SCAN too. That stage found no clearly lower state that is counted. Since the first supercell's size can decide between close structures, two more of them, at charges of +5 and +4, were relaxed in r²SCAN in a larger one too. So was one that came of relaxing a winner's structure at a nearby charge in the first supercell, at a charge of +3. For the charge +5 such a structure lies 0.50 eV (9% of HSE06's gap) below the earlier choice there, and 0.03 eV below it in the first supercell. It takes that one's place in both cells. For the charge +4 such a structure lies 0.28 eV (5% of HSE06's gap) below the earlier choice there, and 0.05 eV above it in the first supercell. It takes that one's place in both cells. A structure that was replaced didn't go on to the hybrids, in which it could be the lower.", "Only its likeliest places and some random ones were calculated, so a lower one may have been missed.", "A guest that takes a host atom's site, and leaves that atom between the others, can count as this defect too, but the search often misses such forms. The values aren't compared with those of the two as separate defects, which may cost less.", "Only the nearest neighbours are listed, so longer bonds may be left out.", "Every value leaves out spin–orbit coupling, which in r²SCAN hardly changes the host's gap. It is strong in the 5d shell of Ta, so any level or spin that involves that shell is less sure.", "The host was relaxed with its symmetry kept. On a coarser k-mesh that both codes took, VASP's gap with the supercell's PAW files differs from our DFT code's in HSE06 by −0.007 eV (−0.1%), and in DD-RSH-CAM by −0.018 eV (−0.3%).", "DD-RSH-CAM's share of exact exchange comes from the electronic permittivity in r²SCAN, and wasn't made self-consistent. Fitted to the screening in the random-phase approximation on r²SCAN's bands, its inverse range is 1.37 Å⁻¹.", "The search can still miss a lower structure. In 91 settled defects of a random sample, twelve further random starting structures at each charge that they held lowered the least energy at some Fermi level by over 0.1 eV in 11, in r²SCAN's first supercell. The median of those falls was 0.4 eV (17% of the gap), and the largest 1.9 eV. Counting unstable charges too, 27 of 424 states fell by over 0.1 eV. This record's values include no such further random structures.", "To scale any error here, 0.1 eV is 1.8% of this crystal's gap in HSE06. The tests and other runs of ours that the methods' notes cite mostly used earlier builds of the programs."], "on r²SCAN": ["Aligned by the mean electrostatic potential, HSE06's valence-band top lies 0.74 eV below r²SCAN's, and its conduction-band bottom 0.24 eV above r²SCAN's, whose gap is 4.67 eV with the supercell's settings. Unless it is said below, a deep level stays put while those edges move, so its depth changes by that edge's shift.", "With r²SCAN, VASP also relaxed the states that are stable or nearly so in a larger supercell, of 160 atoms whose images lie 15.0 Å apart, and corrected them likewise. That changed their energies by −0.24 eV at +5, −0.20 eV at +4, +0.03 eV at +3, 0.00 eV at +2, −0.04 eV at +1, −0.02 eV at 0 and −0.05 eV at −1. The results include those changes, while the structures and the relaxation that follows a capture are the first cell's. Any other charge takes the change of the nearest one that was repeated, or of that one's earlier structure where the larger cell chose another. Counting from the valence-band top, and with the structures that the larger cell chose, the first cell alone gave (+5/+4) at 2.73 eV; (+4/+3) at 2.84 eV; (+3/+2) at 3.18 eV; (+2/+1) at 4.22 eV; (+1/0) at 4.48 eV; (0/−1) at 5.05 eV. A still larger cell might move (+4/+3) and the formation energy by up to as much again, either way.", "At a charge of +3, with two unpaired electrons and 67% of the atoms' spin on one Ta, it has 6 O at 2.13 Å. At a charge of +2, with three unpaired electrons and 68% of the atoms' spin on one Ta, it has 6 O at 2.21 Å. At a charge of +4, with one unpaired electron and 60% of the atoms' spin on one Ta, it has 6 O at 2.04 to 2.14 Å. At a charge of +1, with two unpaired electrons and 67% of the atoms' spin on one Ta, it has 6 O at 2.25 Å. At a charge of +5, it has 6 O at 1.98 to 2.05 Å, and one Y atom has moved 0.8 Å away from it.", "At a charge of +5 the defect can capture an electron from the conduction-band bottom, which frees 2.89 eV. The atoms then move, by 2.2 amu^½ Å in mass-weighted distance, and give 0.98 eV to phonons, so the emission peaks at 1.91 eV. Of that relaxation, 0.34 eV is the correction for the cell's size, mostly for the ions' polarisation beyond it. The motion and its forces are only those within the cell. By the forces that set off that motion, the phonons' mean energy is 55 meV, and so the Huang–Rhys factor is 18. That makes the band 0.55 eV wide at half its height in the cold, and 0.62 eV at 300 K. The two states' parabolas cross 0.93 eV up, which is the classical barrier to capture without light. Any error in HSE06's gap passes into these energies. Stiff modes rule the phonons' mean energy, so the Huang–Rhys factor is a lower bound. This isn't the light of a transition within Ta's own d or f shells, which wasn't calculated. The electron is taken from its band's edge, though by this method it first traps itself in this crystal, by perhaps 0.41 eV, which would lower the zero-phonon line by as much. In our tests of an earlier version of this method in GaN, emission peaks were 0.15 to 0.9 eV too low, or 4 to 26% of its gap.", "Where Ta has a partly filled d or f shell, its levels are less sure, since r²SCAN misplaces such a shell. At a charge of +5 the correction for the cell's size is 4.0 eV. It takes the charge as a point, and hasn't been tested here at so high a charge, so what rests on that state is less sure than usual.", "With the Fermi level less than 2.26 eV above the valence-band top its energy is below zero, so it would form until it had pushed the Fermi level back.", "The size correction reaches 4.0 eV in the first supercell, so the energy at a charge of +5, +4 and +3 is less sure. The charge +3 is stable by only 0.04 eV, which is within this method's error, so it may not be stable at all. Its structure at a charge of 0 and −1 isn't described here, and may differ by bonds that are broken or made. HSE06 often makes so wide a gap too narrow, by a few tenths of an eV or, in the widest, by over 2 eV, so levels may lie further from one edge or both than is given, and one just inside the true gap may be missed. The edges' error also passes into the formation energies of charged states, and of those with a shallow or localised carrier.", "The chemical potentials rest on energies at 0 K in r²SCAN, by our DFT code, of the elements, the host and any competing phases, each relaxed within its symmetry and searched for lower magnetic states in small cells. Those phases were picked from lists of known and predicted crystals by earlier calculations and learned potentials' estimates, so one may have been missed. Unmeasured cells that seem to be only the host with a little of the guest weren't counted."], "on HSE06": ["Our DFT code then relaxed the perfect cell and seven of the defect's structures in HSE06, on the same lattice. The perfect cell's atoms hardly moved. The valence-band top and the gap of 5.65 eV are HSE06's by our DFT code for the crystal's own cell, whose atoms were relaxed likewise, but on a k-mesh and with its symmetry kept. That hardly changed the gap.", "At each structure's end our DFT code searched for a lower electronic state, with the net spin free. The atoms were held in that search, so it can miss a state that is lower only once they have moved. For the states that count it found none more than 0.03 eV lower.", "With r²SCAN, VASP also relaxed the states that are stable or nearly so in a larger supercell, of 160 atoms whose images lie 15.0 Å apart, and corrected them likewise. That changed their energies by −0.24 eV at +5, −0.20 eV at +4, +0.03 eV at +3, 0.00 eV at +2, −0.04 eV at +1, −0.02 eV at 0 and −0.05 eV at −1. HSE06 wasn't run in that cell, and its energies at those charges are given the same changes. A still larger cell might move a level by up to as much again, either way. Any other charge takes the change of the nearest one that was repeated, or of that one's earlier structure where the larger cell chose another.", "As the Fermi level rises through the gap, the defect's charge goes from +5 to +4, then +3, then +2, then +1, then 0, then −1. (+5/+4) lies 2.89 eV above the valence-band top and 2.77 eV below the conduction-band bottom. (+4/+3) lies 2.97 eV above the valence-band top and 2.68 eV below the conduction-band bottom. (+3/+2) lies 3.24 eV above the valence-band top and 2.42 eV below the conduction-band bottom. (+2/+1) lies 4.29 eV above the valence-band top and 1.36 eV below the conduction-band bottom. (+1/0) lies 4.63 eV above the valence-band top and 1.03 eV below the conduction-band bottom. (0/−1) lies 5.10 eV above the valence-band top and 0.56 eV below the conduction-band bottom.", "Counting from the valence-band top, the study from r²SCAN's energies, in the same gap, has (+5/+4) at 2.76 eV; (+4/+3) at 3.07 eV; (+3/+2) at 3.15 eV; (+2/+1) at 4.18 eV; (+1/0) at 4.50 eV; (0/−1) at 5.02 eV.", "At a charge of +3, with two unpaired electrons and 57% of the atoms' spin on one Ta, it has 6 O at 2.13 Å. At a charge of +4, with one unpaired electron and 54% of the atoms' spin on one Ta, it has 6 O at 2.03 to 2.13 Å. At a charge of +2, with three unpaired electrons and 59% of the atoms' spin on one Ta, it has 6 O at 2.21 Å. At a charge of +5, it has 6 O at 1.97 to 2.04 Å, and one Y atom has moved 0.7 Å away from it. At a charge of +1, with two unpaired electrons and 58% of the atoms' spin on one Ta, it has 6 O at 2.25 Å.", "The defect's own relaxation in HSE06 gained 0.04 eV at +5, 0.02 eV at +4, 0.01 eV at +3, 0.01 eV at +2, 0.01 eV at +1, 0.01 eV at 0 and 0.01 eV at −1.", "At a charge of +4 the defect can capture a hole from the valence-band top, which frees 2.89 eV. The atoms then move, by 2.0 amu^½ Å in mass-weighted distance, and give 1.12 eV to phonons, so the emission peaks at 1.76 eV. Of that relaxation, 0.36 eV is the correction for the cell's size, mostly for the ions' polarisation beyond it. The motion and its forces are only those within the cell. By the forces that set off that motion, the phonons' mean energy is 64 meV, and so the Huang–Rhys factor is 18. That makes the band 0.63 eV wide at half its height in the cold, and 0.69 eV at 300 K. The two states' parabolas cross 0.69 eV up, which is the classical barrier to capture without light. Any error in HSE06's gap passes into these energies. Stiff modes rule the phonons' mean energy, so the Huang–Rhys factor is a lower bound. This isn't the light of a transition within Ta's own d or f shells, which wasn't calculated. This hybrid's light, as it's calculated here, wasn't checked against measurement.", "Where Ta has a partly filled d or f shell, its levels are less sure, since its starting structures and spins come from semilocal functionals, and a hybrid too can misplace such a shell. At a charge of +5 the correction for the cell's size is 3.4 eV. It takes the charge as a point, and hasn't been tested here at so high a charge, so what rests on that state is less sure than usual.", "The charge +4 is stable by only 0.04 eV, which is within this method's error, so it may not be stable at all. HSE06 often makes so wide a gap too narrow, by a few tenths of an eV or, in the widest, by over 2 eV, so levels may lie further from one edge or both than is given, and one just inside the true gap may be missed."], "on DD-RSH-CAM": ["Our DFT code then relaxed the perfect cell and seven of the defect's structures in DD-RSH-CAM, on the same lattice. The perfect cell's atoms moved by up to 0.01 Å, which gained 0.03 eV, and the defect's structures were given the same moves beforehand. The valence-band top and the gap of 7.08 eV are DD-RSH-CAM's by our DFT code for the crystal's own cell, whose atoms were relaxed likewise, but on a k-mesh and with its symmetry kept. That hardly changed the gap. DD-RSH-CAM's share of exact exchange falls from 100% at short range to 27% at long range, which is the inverse of the crystal's electronic permittivity, and is half way between at 0.3 Å.", "At each structure's end our DFT code searched for a lower electronic state, with the net spin free. The atoms were held in that search, so it can miss a state that is lower only once they have moved. For the states that count it found none more than 0.03 eV lower.", "With r²SCAN, VASP also relaxed the states that are stable or nearly so in a larger supercell, of 160 atoms whose images lie 15.0 Å apart, and corrected them likewise. That changed their energies by −0.24 eV at +5, −0.20 eV at +4, +0.03 eV at +3, 0.00 eV at +2, −0.04 eV at +1, −0.02 eV at 0 and −0.05 eV at −1. DD-RSH-CAM wasn't run in that cell, and its energies at those charges are given the same changes. A still larger cell might move a level by up to as much again, either way. Any other charge takes the change of the nearest one that was repeated, or of that one's earlier structure where the larger cell chose another.", "As the Fermi level rises through the gap, the defect's charge goes from +5 to +3, then +2, then +1, then 0, then −1. (+5/+3) lies 3.93 eV above the valence-band top and 3.15 eV below the conduction-band bottom. It takes more than one electron at once, but there the charge +4 lies 0.04 eV higher, so near that a negative U isn't shown. (+3/+2) lies 4.28 eV above the valence-band top and 2.81 eV below the conduction-band bottom. (+2/+1) lies 5.50 eV above the valence-band top and 1.58 eV below the conduction-band bottom. (+1/0) lies 5.84 eV above the valence-band top and 1.24 eV below the conduction-band bottom. (0/−1) lies 6.23 eV above the valence-band top and 0.85 eV below the conduction-band bottom.", "Counting from the valence-band top, the study from r²SCAN's energies, in HSE06's gap of 5.7 eV, has (+5/+4) at 2.76 eV; (+4/+3) at 3.07 eV; (+3/+2) at 3.15 eV; (+2/+1) at 4.18 eV; (+1/0) at 4.50 eV; (0/−1) at 5.02 eV. That puts (+5/+4) 2.89 eV, (+4/+3) 2.58 eV, (+3/+2) 2.50 eV, (+2/+1) 1.47 eV, (+1/0) 1.15 eV and (0/−1) 0.63 eV below HSE06's conduction-band bottom.", "At a charge of +3, with two unpaired electrons and 59% of the atoms' spin on one Ta, it has 6 O at 2.12 Å. At a charge of +2, with three unpaired electrons and 61% of the atoms' spin on one Ta, it has 6 O at 2.20 Å. At a charge of +5, it has 6 O at 1.97 to 2.03 Å, and one Y atom has moved 0.7 Å away from it. At a charge of +1, with two unpaired electrons and 60% of the atoms' spin on one Ta, it has 6 O at 2.25 Å. At a charge of 0, with one unpaired electron and 54% of the atoms' spin on one Ta, it has 6 O at 2.29 Å.", "The defect's own relaxation in DD-RSH-CAM gained 0.15 eV at +5, 0.09 eV at +4, 0.03 eV at +3, 0.02 eV at +2, 0.02 eV at +1, 0.01 eV at 0 and 0.02 eV at −1.", "The following capture's numbers are only for information, and aren't settled, since one of its two states isn't counted as stable. At a charge of +3 the defect can capture a hole from the valence-band top, which frees 3.89 eV. The atoms then rearrange, by 34.0 amu^½ Å in mass-weighted distance, and give 0.94 eV to phonons, so the emission peaks at 2.96 eV. Of that relaxation, 0.45 eV is the correction for the cell's size, mostly for the ions' polarisation beyond it. The motion and its forces are only those within the cell. An atom moves by 1.5 Å or more, even to the nearest copy of the final structure. By the forces that set off that motion, the phonons' mean energy is 86 meV, and so the Huang–Rhys factor is 11. That makes the band 0.67 eV wide at half its height in the cold, and 0.69 eV at 300 K. The two states' parabolas cross 2.3 eV up, which is the classical barrier to capture without light. Any error in DD-RSH-CAM's gap passes into these energies. This capture is at the level (+4/+3), 3.89 eV above the valence-band top and 3.19 eV below the conduction-band bottom. That isn't among the levels above, since the state at a charge of +4 misses being stable by 0.04 eV where it comes nearest. In that state, with one unpaired electron and 58% of the atoms' spin on one Ta, it has 6 O at 2.02 to 2.12 Å.", "Where Ta has a partly filled d or f shell, its levels are less sure, since its starting structures and spins come from semilocal functionals, and a hybrid too can misplace such a shell. At a charge of +5 the correction for the cell's size is 3.4 eV. It takes the charge as a point, and hasn't been tested here at so high a charge, so what rests on that state is less sure than usual.", "In our tests on oxides of Zn, Cd or main-group metals, DD-RSH-CAM's gap was usually wider than the measured one, in nine of them by 0.7 eV on average. So this gap may be too wide, and levels may lie nearer one edge or both than is given."]}, "run_times": ["HSE06 single point, with a search for lower states, in our DFT code, 2 runs (80 to 81 atoms): 227 to 388 s each on 8 vCPUs (AMD EPYC).", "HSE06 relaxation, with a search for lower states, in our DFT code, 9 runs (80 to 81 atoms): 232 to 5,716 s each on 8 vCPUs (AMD EPYC, Intel Xeon).", "HSE06 band edges of the host in our DFT code (40 atoms): 54 s on 16 vCPUs (AMD EPYC).", "HSE06 relaxation of the host's own cell in our DFT code (40 atoms): 318 s on 8 vCPUs (Intel Xeon).", "HSE06 band edges of the host in our DFT code (40 atoms): 151 s on 8 vCPUs (Intel Xeon).", "DD-RSH-CAM single point, with a search for lower states, in our DFT code, 2 runs (80 to 81 atoms): 528 to 4,208 s each on 8 vCPUs (AMD EPYC, Intel Xeon).", "DD-RSH-CAM relaxation, with a search for lower states, in our DFT code, 9 runs (80 to 81 atoms): 414 to 7,373 s each on 8 vCPUs (AMD EPYC, Intel Xeon).", "DD-RSH-CAM band edges of the host in our DFT code (40 atoms): 93 s on 16 vCPUs (AMD EPYC).", "DD-RSH-CAM relaxation of the host's own cell in our DFT code (40 atoms): 278 s on 8 vCPUs (AMD EPYC).", "DD-RSH-CAM band edges of the host in our DFT code (40 atoms): 675 s on 8 vCPUs (Intel Xeon).", "HSE06 single point of a reference in our DFT code (1 atoms): 27 s on 8 vCPUs (AMD EPYC).", "r²SCAN single point, with a search for lower states, in our DFT code, 8 runs (80 to 81 atoms): 51 to 767 s each on 8 vCPUs (AMD EPYC, Intel Xeon).", "r²SCAN single point of a reference in our DFT code (1 atoms): 4 s on 8 vCPUs (AMD EPYC).", "G₀W₀ of the host in our DFT code (40 atoms): 73 s on 16 vCPUs (Intel Xeon).", "G₀W₀ of a doped supercell in our DFT code, 2 runs (81 atoms): 100 to 111 s each on 16 vCPUs (AMD EPYC, Intel Xeon)."]}